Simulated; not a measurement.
{"formula": "ZrNiBi", "space_group": "F-43m", "property": "surface energy and work function", "of": {"face": "(1 1 1)", "terminations": ["Bi, with Ni at 0.90 Å beneath it as cut", "Zr, with Ni at 0.90 Å beneath it as cut"]}, "method": {"name": "r²SCAN on a slab", "program": "dft", "known_error": "In our r²SCAN tests, work functions were 0.2 eV too low on average and up to 0.7 (37 faces of 16 crystals), and five elements' mean surface energies within 21% of measurement; compounds' are untested."}, "notes": ["The slab has no spin, so any moment that Ni would take up at the face is left out.", "The surface stress is rough: in our test on one face of a metal, it went from 0.8 to 1.9 N/m with the mesh and the thickness.", "The cut breaks 17.8 Zr–Bi (3.12 Å), 5.9 Ni–Bi (2.70 Å) and 5.9 Zr–Ni (2.70 Å) bonds per nm², for the two new faces together.", "The slab's two sides differ, so its energy and stress are their means, and any pair of numbers is in the order of the terminations.", "The slab is bare and stoichiometric. A learned potential (PET-OMat) chose its cut and starting positions, from which r²SCAN relaxed it, with its middle held. A reconstruction may have been missed, and no other thickness was tried.", "The values leave out spin–orbit coupling.", "The remaining notes are on the crystal's structure and ground state.", "A real form can lie above another if it is made at high pressure or temperature. DFT can also misrank two forms, as r²SCAN puts rutile above anatase, and hcp Co above bcc."], "structure": {"cell": {"a": 6.24}, "sites": [["Zr", "4a", 0, 0, 0], ["Ni", "4c", 0.25, 0.25, 0.25], ["Bi", "4b", 0.5, 0.5, 0.5]], "relaxed_in": "r²SCAN", "starting_structure": "a calculated one from the Materials Project", "slab": {"atoms": 12, "thickness_A": 14.4, "surface_cell": {"a": 4.41, "b": 4.41, "gamma": 120.0}}}, "values": {"mean_surface_energy_J_per_m2": 0.92, "work_function_eV": [4.76, 3.31], "mean_tensile_surface_stress_averaged_over_directions_N_per_m": 2.3, "outer_atoms_move_out_from_slab_middle_A": [{"Bi": 0.13}, {"Zr": -0.17}]}, "ground_state": {"method": "r²SCAN", "program": "dft", "energy_above_hull_meV_per_atom": 88, "magnetic_order": "none"}, "notes_on_the_results": {"notes": ["The remaining notes are on the crystal's structure and ground state.", "Another structure of this formula, one from Alexandria in space group Pmma, lies 43 meV per atom below the crystal."]}, "run_times": {"this_property": ["The learned potential PET-OMat, first guess at the structure, which DFT may not use (3 atoms): 9 s on 4 vCPUs (AMD EPYC).", "The learned potential PET-OMat, screening and relaxations of candidate slabs, 3 runs (at most 112 atoms): from 26 s (1 face) to 2.2 min (7 faces) on 16 vCPUs (AMD EPYC), summing to 3.2 min.", "r²SCAN relaxation in a fixed cell, 4 runs (cell with vacuum): from 14 s (12 atoms, 81 k-points, 4 steps) to 74 s (30 atoms, 36 k-points, 5 steps) on 16 vCPUs (AMD EPYC), summing to 3.0 min.", "r²SCAN single point, 3 runs (cell with vacuum): from 47 s to 51 s (both of those: 30 atoms, 81 k-points) on 16 vCPUs (AMD EPYC), summing to 2.4 min.", "r²SCAN single point, 4 runs: from 26 s (12 atoms, 169 k-points, cell with vacuum) to 1.7 min (3 atoms, 3,510 k-points) on 4 vCPUs (AMD EPYC), summing to 3.6 min.", "Together these used 2.6 vCPU-hours.", "These runs were for 4 cuts of its faces together."]}}